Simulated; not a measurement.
{"property": "how strain changes a hop's barrier", "host": "SiGe ordered as zinc blende", "formula": "SiGe", "defect": "an interstitial Ga", "symbol": "Ga_i", "method": "Plane-wave PAW DFT, in a supercell of 256 sites with one k-point away from Γ, Gaussian smearing of 0.01 eV and no symmetry, at 0 K and without vibrations, dispersion or spin–orbit coupling. The starts are the lowest form and the highest saddle of the lowest path for long-range travel that a search with elastic bands had found in r²SCAN, without strain and with an older build. r²SCAN relaxed the atoms to 0.005 eV/Å without strain, and to 0.01 at each strain of the series. The saddle, to twice those forces, came from a minimum-mode search that tested its curvature and order once but not its ends, and was mostly followed by relaxations across that mode and our own Newton steps along it. HSE06 and PBEsol each moved the atoms again, without strain. Each method has its own lattice and elastic constants, and its cutoff's middle is 450 eV in r²SCAN, 390 eV in HSE06 and 390 eV in PBEsol. Each relaxed cell was searched for lower electronic states. A strained one starts from the unstrained structure and magnetic order, so another form may come lower under strain. Dipoles come from the stress less the perfect supercell's, averaged over the defect's own symmetry. Charged formation energies have Kumagai and Oba's correction, with r²SCAN's static permittivity and its slope in the strain. Their dipoles take the band edge's own slope, in place of the program's estimated offset. A barrier is a plain difference of energies.", "known_error": "This kind missed its check against measurements. The main methods missed five measured migration volumes, all small, by 93% of their mean size on average. Only one was in a host with a gap, germanium, where r²SCAN has the right sign but over twice the size. No saddle's anisotropy was checked. A migration volume can depend on the supercell's size, mostly in oxides and Ge. In r²SCAN a larger supercell changed 13 of 77 migration volumes by over 10% and 0.5 Å³, with a median of 19% among those. Ten of them were among the 32 in oxides, and two among the five in Ge.", "definitions": "Strain and stress are positive in tension. The conventional cell's a lies along x and its b in the plane of x and y, and tensors are listed as xx, yy, zz, yz, xz and xy. The elastic dipole is minus the formation energy's slope in the strain, with the atoms' chemical potentials fixed. The relaxation volume is that energy's slope in the pressure, where 1 Å³ is 6.24 meV/GPa. It's the crystal's change of volume at a fixed number of sites. An atom's listed neighbours are only its nearest, and may leave out bonds that are over about a tenth longer. A charged defect's values depend on where its electrons go, and have the Fermi level tied to the valence band's top unless they name the conduction band. Where a strain splits either edge, dipoles and slopes take its mean. The barrier is the saddle's energy over the lowest form's, which needn't lie beside it, and leaves out the defect's formation. The migration dipole is the saddle's less the mean over the lowest form's orientations, and a positive migration volume means that pressure raises the barrier. Under biaxial strain the crystal is a film on the named plane with a free face, and under uniaxial stress a bar along the named direction with free sides, both by linear elasticity. Slopes are for the printed orientation under each equivalent plane or direction. The series takes at each sign the one that lowers the energy most, as if the defect could turn, and does so for the form and the saddle separately, so it gives the easiest copy of this hop, which needn't be enough for long-range travel. The barrier's slopes hold only while a strain splits the lowest form's orientations by less than kT.", "notes": ["This charge needn't be the stable one at a given Fermi level."], "host_crystal": {"space_group": "F-43m", "a_b_c_Å": {"r²SCAN": [5.547, 5.547, 5.547], "HSE06": [5.551, 5.551, 5.551], "PBEsol": [5.54, 5.54, 5.54]}, "volume_per_atom_Å3": {"r²SCAN": 21.33, "HSE06": 21.38, "PBEsol": 21.25}, "bulk_modulus_GPa": {"r²SCAN": 84, "HSE06": 85, "PBEsol": 81}, "elastic_constants_in_r²SCAN_GPa": {"C11": 149, "C12": 52, "C44": 77}, "band_gap_eV": {"r²SCAN": 0.77, "HSE06": 1.1, "PBEsol": 0.46}, "gap_under_pressure_meV_per_GPa": {"r²SCAN": -17.5, "HSE06": -17.6, "PBEsol": -19.4}}, "lowest_form": {"charge": 1, "net_spin_μB": 0, "structure_in_r²SCAN": {"point_group_within_0.04_Å": "-43m", "in_words": "One Ga lies between the sites, with 4 Si at 2.50 to 2.51 Å and 6 Ge at 2.85 Å.", "nearest_atoms_Å": ["Ga 0.00 0.00 0.00", "Si -1.45 -1.45 1.45", "Si -1.45 1.45 -1.45", "Si 1.45 -1.45 -1.45", "Si 1.45 1.45 1.45", "Ge 0.00 -2.85 0.00", "Ge -2.85 0.00 0.00", "Ge 0.00 2.85 0.00", "Ge 2.85 0.00 0.00", "Ge 0.00 0.00 -2.85", "Ge 0.00 0.00 2.85"]}, "Bader_charges_and_volumes_in_r²SCAN": "Ga +0.28 e and 15.0 Å³; the perfect host's Ge -0.35 e and 23.4 Å³; the perfect host's Si +0.35 e and 19.2 Å³", "elastic_dipole_eV": {"r²SCAN": [9.4, 9.4, 9.4, 0.0, 0.0, 0.0], "HSE06": [9.7, 9.7, 9.7, 0.0, 0.0, 0.0], "PBEsol": [8.9, 8.9, 8.9, 0.0, 0.0, 0.0]}, "relaxation_volume_Å3": {"r²SCAN": 17.8, "HSE06": 18.2, "PBEsol": 17.6}, "relaxation_volume_with_the_Fermi_level_at_the_conduction_band_Å3": {"r²SCAN": 15.0, "HSE06": 15.4, "PBEsol": 14.4}}, "saddle": {"charge": 1, "net_spin_μB": 0, "structure_in_r²SCAN": {"point_group_within_0.04_Å": "3m", "in_words": "One Ga lies between the sites, with 3 Si at 2.46 Å and 3 Ge at 2.54 Å.", "nearest_atoms_Å": ["Ga 0.00 0.00 0.00", "Si -0.70 0.70 -2.25", "Si -0.70 -2.25 0.70", "Si 2.25 0.70 0.70", "Ge -2.23 -0.86 -0.85", "Ge 0.85 2.23 -0.85", "Ge 0.85 -0.86 2.23"]}, "Bader_charges_and_volumes_in_r²SCAN": "Ga +0.23 e and 15.9 Å³", "elastic_dipole_eV": {"r²SCAN": [11.4, 11.4, 11.4, -4.8, 4.8, 4.8], "HSE06": [11.5, 11.5, 11.5, -5.0, 5.0, 5.0], "PBEsol": [10.4, 10.4, 10.4, -4.6, 4.6, 4.6]}, "relaxation_volume_Å3": {"r²SCAN": 21.6, "HSE06": 21.6, "PBEsol": 20.7}, "relaxation_volume_with_the_Fermi_level_at_the_conduction_band_Å3": {"r²SCAN": 18.8, "HSE06": 18.8, "PBEsol": 17.6}}, "hop": {"largest_moves_between_its_ends": "Ga by (-1.4, 1.4, 1.4) Å", "barrier_eV": {"r²SCAN": 1.41, "HSE06": 1.45, "PBEsol": 1.33}, "migration_dipole_eV": {"r²SCAN": [2.0, 2.0, 2.0, -4.8, 4.8, 4.8], "HSE06": [1.8, 1.8, 1.8, -5.0, 5.0, 5.0], "PBEsol": [1.6, 1.6, 1.6, -4.6, 4.6, 4.6]}, "migration_volume_Å3": {"r²SCAN": 3.8, "HSE06": 3.4, "PBEsol": 3.1}, "slopes_of_the_barrier": {"meV_per_%_of_biaxial_strain": {"(0 0 1), (0 1 0), (1 0 0)": {"r²SCAN": -26, "HSE06": -23, "PBEsol": -20}}, "meV_per_%_of_strain_under_uniaxial_stress": {"[1 1 0], [0 1 -1], [1 0 1]": {"r²SCAN": -62, "HSE06": -63, "PBEsol": -58}, "[1 -1 0], [1 0 -1], [0 1 1]": {"r²SCAN": 37, "HSE06": 40, "PBEsol": 39}}}, "classical_rates_with_an_assumed_prefactor_of_1e13_per_s": {"at_400_°C": {"log10_of_hops_per_s": {"r²SCAN": 2.5, "HSE06": 2.1, "PBEsol": 3.0}, "factor_at_1_GPa_of_pressure": {"r²SCAN": 0.67, "HSE06": 0.69, "PBEsol": 0.71}, "range_of_the_methods_in_decades": 0.9}, "at_1000_°C": {"log10_of_hops_per_s": {"r²SCAN": 7.4, "HSE06": 7.3, "PBEsol": 7.7}, "factor_at_1_GPa_of_pressure": {"r²SCAN": 0.81, "HSE06": 0.82, "PBEsol": 0.84}, "range_of_the_methods_in_decades": 0.5}}}, "agreement_of_the_methods": "Each of the defect's volumes and slopes has 3 methods. Of the 8 that aren't close to zero, they agree on every sign, and their range is a median 7% of the largest size.", "series_in_r²SCAN": {"hydrostatic_pressure": {"volume_change_%": [-1.5, 0.0, 1.5], "pressure_GPa": [1.31, 0.0, -1.22], "lowest_form": {"mean_distance_from_Ga_to_its_4_nearest_Si_Å": [2.498, 2.506, 2.514]}, "saddle": {"mean_distance_from_Ga_to_its_3_nearest_Si_Å": [2.448, 2.459, 2.469]}, "barrier_eV": [1.437, 1.407, 1.377]}, "biaxial_strain_on_(0 0 1)_unless_another_is_named": {"strain_%": [-2.0, -1.0, 0.0, 1.0, 2.0], "stress_GPa": [-3.53, -1.7, 0.0, 1.59, 3.07], "volume_change_per_unit_strain": 1.3, "lowest_form": {"mean_distance_from_Ga_to_its_4_nearest_Si_Å": [2.49, 2.498, 2.506, 2.514, 2.522]}, "saddle": {"mean_distance_from_Ga_to_its_3_nearest_Si_Å": [2.44, 2.449, 2.459, 2.468, 2.477]}, "barrier_eV": [1.44, 1.428, 1.407, 1.377, 1.336]}, "uniaxial_stress_along_[1 1 0]_unless_another_is_named": {"strain_%": [-1.0, 0.0, 1.0], "stress_GPa": [-1.63, 0.0, 1.55], "volume_change_per_unit_strain": 0.63, "lowest_form": {"mean_distance_from_Ga_to_its_4_nearest_Si_Å": [2.502, 2.506, 2.51]}, "saddle": {"direction": ["[1 -1 0]", null, "[1 1 0]"], "mean_distance_from_Ga_to_its_3_nearest_Si_Å": [2.456, 2.459, 2.465]}, "barrier_eV": [1.37, 1.407, 1.343]}}, "run_times": ["r²SCAN relaxation and search for lower states of the perfect supercell, in the DFT code (256 atoms): 131 s on 32 vCPUs (AMD EPYC).", "r²SCAN relaxation and search for lower states, in the DFT code (257 atoms): 172 s on 32 vCPUs (AMD EPYC).", "r²SCAN relaxations and searches for lower states under strain of the perfect supercell, in the DFT code, 4 runs (256 atoms): 213 to 426 s each on 32 vCPUs (AMD EPYC).", "r²SCAN relaxations and searches for lower states under strain, in the DFT code (257 atoms): 1,587 s on 32 vCPUs (AMD EPYC).", "r²SCAN saddle search and search for lower states, in the DFT code (257 atoms): 1,166 s on 32 vCPUs (AMD EPYC).", "r²SCAN saddle searches and searches for lower states under strain, in the DFT code (257 atoms): 3,023 s on 32 vCPUs (AMD EPYC).", "HSE06 relaxation and search for lower states of the perfect supercell, in the DFT code (256 atoms): 55 s on one H200.", "HSE06 relaxation and search for lower states, in the DFT code (257 atoms): 55 s on one H200.", "HSE06 saddle search and search for lower states, in the DFT code (257 atoms): 86 s on one H200.", "PBEsol relaxation and search for lower states of the perfect supercell, in the DFT code (256 atoms): 169 s on 16 vCPUs (AMD EPYC).", "PBEsol relaxation and search for lower states, in the DFT code (257 atoms): 250 s on 16 vCPUs (AMD EPYC).", "PBEsol saddle search and search for lower states, in the DFT code (257 atoms): 378 s on 16 vCPUs (AMD EPYC)."]}